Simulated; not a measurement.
{"material": "amorphous SiO₂/largely crystalline HfO₂ with an oxide layer of 50% Al and 50% Ga", "family": "dipole layers between amorphous silica and largely crystalline hafnia", "design": {"dopant": "Ga", "codopant": "Al", "share": 50}, "added_cations_1e14_per_cm2": {"Al": 3.63, "Ga": 3.63}, "method": "Learned potentials made this structure. NEP89 quenched the two films, and PET-MAD relaxed them, and then, with every mass set to 25 u, melted the middle of the stack at 5000 K, held it at 3200 K for 4.5 ps, cooled it to 1400 K in 9 ps and then to 100 K, and relaxed it. r²SCAN at 500 eV (PAW, Γ point, dipole correction) then relaxed it for up to 12 steps, towards 0.12 eV/Å. Atoms tagged 0 stayed where the potentials put them, and those tagged 2 moved as one body. The undoped stacks' and crystalline oxides' values were calculated beforehand in the DFT code, with the same PAW files. A threshold shift is the vacuum step of a blank, which is the same stack with a layer of HfO₂, less this stack's.", "check_against_measurements": "This method missed its check: for six elements, differences between mean shifts were 0.32 V off, where 0.25 was allowed and predicting no change gives 0.44. That supports a large change's direction, and not its size. The other quantities are unchecked. Measured with Al alone, in other stacks: +40 mV for each 10¹⁴/cm² (Suarez-Segovia et al., IEEE Electron Device Letters), and +0.12 V for 0.56 nm of its oxide (Zheng et al., IEEE Transactions on Electron Devices, 2022). No measured shift was compared for Ga.", "limits": "There is no silicon channel, gate metal or fixed charge, and the layer was put at the interface by hand. The potentials have no explicit long-range electrostatics. PET-MAD's energies favour large dipoles more than r²SCAN's do, so it probably exaggerates differences between layers. The slab's free faces can set its gap. The melt's height is fixed by an assumed volume for each oxide, which the added thickness mostly repeats.", "note": "This is one small glass. Its step scatters from glass to glass by 0.6 to 1.2 V, depending on the layer, so only the mean of many is a prediction. A state's shares are as the DFT code divides it among the atoms, and another division would give other shares.", "zero_of_the_shifts": "The blank only adds HfO₂ to HfO₂, which should shift nothing, yet its vacuum step lies 0.26 ± 0.05 V from that of the stack with no layer, for an unknown cause. So the zero of these shifts is unsure by about that much, and those from the blank were mostly more negative than the measured ones.", "threshold_shift_of_all_cells_V": {"mean": 0.173, "standard_error": 0.076, "cells": 128, "mean_from_the_stack_with_no_layer": 0.437}, "r2SCAN": {"vacuum_step_hafnia_less_silica_eV": -2.069, "slab_gap_eV": 4.043, "highest_filled_state_shares": {"O": 0.95, "Si": 0.0, "Hf": 0.03, "Ga": 0.0, "Al": 0.02}, "lowest_empty_state_shares": {"O": 0.4, "Si": 0.0, "Hf": 0.6, "Ga": 0.0, "Al": 0.0}, "threshold_shift_V": 0.429, "largest_force_left_eV_per_angstrom": 0.07, "dopants": {"Al": {"effective_coordination_number": 4.33, "oxygen_bond_angstrom": 1.799, "share_of_its_oxygens_on_Si": 0.25, "share_of_its_oxygens_on_Hf": 0.75}, "Ga": {"effective_coordination_number": 4.37, "oxygen_bond_angstrom": 1.893, "share_of_its_oxygens_on_Si": 0.24, "share_of_its_oxygens_on_Hf": 0.76}}, "Si_O_Si_bridges": 43, "oxygens_on_one_Si": 10, "O_O_bonds": 0}, "HSE06_on_that_structure": {"vacuum_step_hafnia_less_silica_eV": -2.19, "slab_gap_eV": 5.106}, "structure_from_the_learned_potentials": {"cell_angstrom": [10.5, 10.5, 28.0], "elements": "O O Si O Si O Si O O O O Si O Si O O Si O O O O O O Si O O O O Si O O O Si Si Si O O Si O O Si O Si O O Si Si O O Si O Si Si O Si Si O O O O O O O O O O O Si O O Si Si O O Hf Hf O O O Hf Hf O O O O Hf Hf O Hf O Hf Hf O O O O O O O Hf Hf O O O O O O O O O Hf Hf O O O Hf Hf O O Hf O Hf O O O O Hf O Hf Hf O Hf Hf O O O O O Hf O Hf O O O Ga O O Al Al O O O O O O Ga Al O Ga O O O Ga Al", "tags": "00001100111011010101000000110000100001011011001110101111010001100100101011122122111212212221211121221111211112211212122221222111222112221212122111111111111111111111", "positions_angstrom": [[2.664, 7.051, 7.406], [5.564, 3.476, 7.877], [6.219, 0.589, 6.907], [2.446, 10.055, 8.817], [4.373, 7.52, 13.647], [5.943, 0.815, 10.369], [6.163, 3.412, 6.377], [1.375, 8.033, 5.373], [9.385, 9.471, 12.826], [6.837, 6.924, 10.09], [3.3, 6.288, 13.771], [8.824, 4.387, 7.195], [5.12, 7.593, 12.206], [5.745, 3.61, 11.148], [7.292, 1.156, 8.019], [0.889, 5.354, 10.421], [5.41, 6.345, 5.883], [4.234, 6.856, 9.853], [6.736, 7.254, 5.574], [0.137, 7.224, 12.101], [0.376, 8.959, 7.624], [8.032, 5.595, 7.875], [9.531, 3.603, 8.435], [0.558, 3.048, 8.457], [3.46, 4.846, 8.456], [6.916, 9.828, 6.173], [5.756, 5.169, 11.576], [6.952, 3.184, 10.107], [0.179, 8.973, 6.026], [4.008, 6.889, 5.189], [3.392, 2.081, 8.477], [5.607, 4.732, 5.559], [0.824, 3.926, 11.135], [7.649, 8.38, 6.365], [3.836, 6.4, 8.333], [9.908, 4.815, 6.054], [5.872, 1.86, 5.91], [0.139, 10.054, 11.854], [5.21, 6.528, 7.482], [1.413, 7.726, 9.736], [9.275, 2.046, 11.613], [7.77, 8.082, 7.975], [5.47, 6.639, 10.911], [9.396, 6.917, 9.748], [9.162, 8.438, 5.727], [3.307, 0.58, 7.855], [7.998, 6.834, 8.958], [0.13, 9.782, 10.249], [0.087, 1.166, 11.998], [0.934, 4.253, 5.949], [1.748, 3.83, 12.435], [4.21, 3.451, 8.741], [7.167, 1.606, 9.62], [5.691, 2.539, 12.355], [1.1, 9.172, 9.069], [5.459, 0.936, 11.967], [0.987, 2.714, 5.327], [4.382, 3.424, 10.325], [1.383, 4.032, 7.478], [1.86, 5.415, 5.315], [4.829, 0.07, 7.603], [1.167, 2.889, 9.929], [8.611, 1.319, 10.328], [2.594, 0.757, 6.4], [7.766, 3.491, 6.395], [8.314, 1.933, 12.915], [0.278, 0.039, 5.52], [2.464, 6.873, 5.786], [6.39, 10.463, 12.82], [0.528, 1.597, 7.709], [0.307, 6.843, 10.544], [1.073, 1.298, 6.179], [3.496, 7.786, 16.912], [10.082, 5.254, 17.021], [6.761, 3.953, 17.134], [2.739, 8.678, 22.39], [1.269, 8.681, 20.997], [1.43, 7.203, 15.531], [9.24, 8.689, 20.789], [2.741, 1.676, 22.39], [4.457, 8.754, 18.48], [5.252, 0.021, 19.231], [7.273, 5.737, 16.301], [1.594, 10.43, 22.811], [3.171, 10.305, 17.706], [2.74, 5.174, 22.388], [0.157, 3.428, 21.274], [10.367, 3.565, 19.03], [7.994, 5.18, 22.374], [4.038, 6.927, 22.76], [5.403, 6.929, 21.284], [9.451, 1.602, 18.625], [4.037, 10.427, 22.765], [8.127, 3.809, 15.36], [5.232, 3.421, 19.057], [7.195, 9.511, 15.152], [9.24, 1.679, 20.792], [5.451, 1.665, 16.905], [1.272, 5.177, 20.991], [5.401, 10.428, 21.287], [1.183, 3.65, 17.262], [0.342, 1.788, 17.049], [0.28, 9.528, 15.269], [0.871, 8.563, 17.685], [3.986, 8.682, 20.804], [2.761, 3.08, 18.297], [4.748, 4.918, 16.851], [2.187, 5.583, 17.818], [2.106, 4.307, 15.548], [6.515, 8.68, 20.991], [5.404, 3.428, 21.284], [10.448, 7.73, 14.005], [10.263, 5.465, 14.263], [6.518, 1.677, 20.998], [7.739, 4.661, 18.595], [0.159, 6.929, 21.273], [9.579, 8.781, 18.673], [9.29, 6.932, 22.742], [6.847, 10.426, 22.809], [7.992, 8.68, 22.376], [9.243, 5.181, 20.789], [7.01, 7.71, 16.036], [1.593, 3.429, 22.811], [9.289, 10.431, 22.753], [3.99, 1.675, 20.804], [0.072, 0.036, 19.234], [7.056, 0.379, 16.735], [10.278, 6.734, 19.137], [7.995, 1.678, 22.38], [0.155, 10.431, 21.277], [4.038, 3.424, 22.76], [2.192, 9.225, 16.166], [4.199, 1.559, 18.445], [6.518, 5.18, 20.99], [6.848, 3.432, 22.805], [1.596, 6.926, 22.805], [4.902, 6.829, 19.115], [9.288, 3.43, 22.745], [3.37, 6.045, 15.742], [3.989, 5.175, 20.804], [3.972, 5.015, 18.713], [1.271, 1.68, 20.995], [6.849, 6.93, 22.804], [5.971, 9.061, 17.26], [0.448, 0.907, 15.297], [8.316, 10.387, 18.218], [1.45, 9.547, 12.639], [8.802, 2.516, 14.49], [8.901, 5.457, 15.475], [9.757, 3.584, 11.524], [8.557, 0.962, 15.261], [2.294, 0.511, 14.954], [3.572, 8.881, 14.162], [3.919, 0.566, 12.24], [8.393, 7.837, 17.503], [1.024, 4.164, 14.026], [2.865, 10.313, 13.357], [5.274, 7.099, 14.959], [7.957, 10.383, 13.675], [7.874, 2.22, 17.539], [8.718, 7.232, 14.845], [0.074, 2.59, 14.541], [0.768, 6.746, 17.355], [9.348, 5.161, 18.909]]}, "structure_after_r2SCAN": {"cell_angstrom": [10.5, 10.5, 28.0], "elements": "O O Si O Si O Si O O O O Si O Si O O Si O O O O O O Si O O O O Si O O O Si Si Si O O Si O O Si O Si O O Si Si O O Si O Si Si O Si Si O O O O O O O O O O O Si O O Si Si O O Hf Hf O O O Hf Hf O O O O Hf Hf O Hf O Hf Hf O O O O O O O Hf Hf O O O O O O O O O Hf Hf O O O Hf Hf O O Hf O Hf O O O O Hf O Hf Hf O Hf Hf O O O O O Hf O Hf O O O Ga O O Al Al O O O O O O Ga Al O Ga O O O Ga Al", "tags": "00001100111011010101000000110000100001011011001110101111010001100100101011122122111212212221211121221111211112211212122221222111222112221212122111111111111111111111", "positions_angstrom": [[2.664, 7.051, 7.406], [5.564, 3.476, 7.877], [6.219, 0.589, 6.907], [2.446, 10.055, 8.817], [4.643, 7.495, 13.565], [6.142, 0.779, 10.405], [6.163, 3.412, 6.377], [1.375, 8.033, 5.373], [9.593, 9.413, 12.789], [6.926, 6.889, 10.068], [3.604, 6.239, 13.66], [8.824, 4.387, 7.195], [5.318, 7.65, 12.112], [5.815, 3.604, 11.116], [7.292, 1.156, 8.019], [0.956, 5.306, 10.312], [5.41, 6.345, 5.883], [4.283, 6.844, 9.847], [6.736, 7.254, 5.574], [0.298, 7.17, 12.015], [0.376, 8.959, 7.624], [8.032, 5.595, 7.875], [9.531, 3.603, 8.435], [0.558, 3.048, 8.457], [3.46, 4.846, 8.456], [6.916, 9.828, 6.173], [5.808, 5.162, 11.543], [7.022, 3.188, 10.075], [0.179, 8.973, 6.026], [4.008, 6.889, 5.189], [3.392, 2.081, 8.477], [5.607, 4.732, 5.559], [0.969, 3.911, 11.088], [7.649, 8.38, 6.365], [3.836, 6.4, 8.333], [9.908, 4.815, 6.054], [5.872, 1.86, 5.91], [0.31, 9.989, 11.808], [5.21, 6.528, 7.482], [1.505, 7.691, 9.667], [9.467, 2.002, 11.55], [7.77, 8.082, 7.975], [5.553, 6.626, 10.855], [9.481, 6.91, 9.683], [9.162, 8.438, 5.727], [3.307, 0.58, 7.855], [8.061, 6.833, 8.932], [0.169, 9.702, 10.223], [0.271, 1.103, 11.914], [0.934, 4.253, 5.949], [2.004, 3.839, 12.294], [4.21, 3.451, 8.741], [7.284, 1.62, 9.602], [5.82, 2.546, 12.34], [1.138, 9.137, 9.034], [5.63, 0.932, 11.974], [0.987, 2.714, 5.327], [4.441, 3.396, 10.318], [1.383, 4.032, 7.478], [1.86, 5.415, 5.315], [4.829, 0.07, 7.603], [1.211, 2.837, 9.898], [8.774, 1.377, 10.235], [2.594, 0.757, 6.4], [7.766, 3.491, 6.395], [8.513, 1.834, 12.86], [0.278, 0.039, 5.52], [2.464, 6.873, 5.786], [6.531, 10.489, 12.895], [0.528, 1.597, 7.709], [0.4, 6.799, 10.455], [1.073, 1.298, 6.179], [3.874, 7.694, 16.79], [10.467, 5.134, 16.898], [7.136, 3.831, 17.036], [3.198, 8.574, 22.226], [1.728, 8.577, 20.833], [1.785, 7.1, 15.42], [9.699, 8.585, 20.626], [3.2, 1.572, 22.226], [4.844, 8.641, 18.344], [5.682, -0.072, 19.068], [7.611, 5.636, 16.203], [2.053, 10.325, 22.647], [3.573, 10.221, 17.564], [3.2, 5.07, 22.224], [0.616, 3.323, 21.11], [10.808, 3.462, 18.894], [8.453, 5.076, 22.21], [4.498, 6.823, 22.596], [5.862, 6.824, 21.12], [9.856, 1.496, 18.485], [4.496, 10.323, 22.601], [8.472, 3.707, 15.27], [5.664, 3.327, 18.895], [7.528, 9.433, 15.067], [9.699, 1.574, 20.628], [5.834, 1.571, 16.756], [1.731, 5.073, 20.827], [5.86, 10.324, 21.123], [1.589, 3.538, 17.124], [0.719, 1.697, 16.915], [0.594, 9.402, 15.2], [1.3, 8.452, 17.577], [4.445, 8.578, 20.64], [3.174, 2.986, 18.157], [5.124, 4.82, 16.706], [2.587, 5.479, 17.665], [2.488, 4.18, 15.405], [6.975, 8.575, 20.827], [5.864, 3.323, 21.12], [10.757, 7.638, 13.923], [10.604, 5.378, 14.179], [6.977, 1.572, 20.834], [8.178, 4.532, 18.459], [0.618, 6.824, 21.109], [10.002, 8.68, 18.512], [9.75, 6.828, 22.578], [7.307, 10.322, 22.645], [8.452, 8.576, 22.212], [9.703, 5.076, 20.625], [7.375, 7.599, 15.914], [2.052, 3.324, 22.647], [9.748, 10.327, 22.589], [4.449, 1.571, 20.64], [0.504, -0.061, 19.077], [7.43, 0.266, 16.656], [10.712, 6.62, 18.993], [8.454, 1.573, 22.216], [0.614, 10.327, 21.113], [4.497, 3.32, 22.596], [2.558, 9.144, 16.046], [4.594, 1.443, 18.291], [6.977, 5.076, 20.826], [7.308, 3.328, 22.641], [2.055, 6.822, 22.642], [5.317, 6.72, 18.958], [9.747, 3.326, 22.581], [3.736, 5.944, 15.618], [4.449, 5.07, 20.64], [4.366, 4.9, 18.56], [1.731, 1.575, 20.831], [7.309, 6.826, 22.64], [6.39, 8.922, 17.184], [0.691, 0.787, 15.19], [8.741, 10.277, 18.094], [1.649, 9.477, 12.55], [9.134, 2.423, 14.391], [9.239, 5.358, 15.372], [9.936, 3.55, 11.584], [8.962, 0.858, 15.179], [2.546, 0.44, 14.855], [3.802, 8.826, 14.098], [4.09, 0.543, 12.173], [8.842, 7.732, 17.323], [1.351, 4.068, 13.93], [3.069, 10.244, 13.267], [5.598, 7.063, 14.828], [8.179, 10.341, 13.58], [8.247, 2.093, 17.44], [9.025, 7.122, 14.713], [0.398, 2.492, 14.406], [1.156, 6.638, 17.212], [9.782, 5.045, 18.749]]}, "run_times": ["melt and quench of 2 cells with the learned potential PET-MAD, 64 runs (164 atoms): 2,013 to 5,082 s each on 4 vCPUs (AMD EPYC, Intel Xeon).", "r²SCAN relaxation, 128 runs (164 atoms): 107 to 628 s each on 16 vCPUs (AMD EPYC, Intel Xeon).", "HSE06 single point, 4 runs (164 atoms): 346 to 918 s each on 16 vCPUs (AMD EPYC, Intel Xeon)."]}